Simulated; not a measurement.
{"series": "Loss of NEt2 from Mg(NEt2)Z as a radical, in the gas", "what_changes": "the ligand Z, which stays", "about": "These values are gathered from the members' own records, and the series may have further members that aren't given here. A pair of members is compared in the methods that have both. The methods disagree on it if two put it in opposite orders, each by more than any stated margin, and it's otherwise too close to tell if one is within that margin. Signs are counted likewise. A percentage is null where the mean size is within the margin. Agreement between methods doesn't show that they're right.", "quantities": [{"quantity": "the reaction's enthalpy at 298 K, in kJ/mol", "methods_and_checks": ["Single points, in Gaussian bases, on PBE0-D3(BJ) structures, with shared vibrational and spin–orbit terms. CCSD(T) is in a triple-zeta basis, with MP2's correction to quadruple zeta. A member may never have been made. The check that follows covers only the members that are marked as within it. On 36 measured main-group bond enthalpies (nearly all to H, halogens or alkyls, and none of them to Ga or In), ωB97M-V is off by a mean of 10 kJ/mol (3.1%), and passes the marks that were set beforehand."], "members": [{"member": "MgCp(NEt2) (Z = Cp)", "ωB97M-V": 301.9, "PBE0-D3(BJ)": 276.2, "r²SCAN-D4": 269.2, "ωB97M(2)": 288.1, "CCSD(T)": 300.5}, {"member": "MgCl(NEt2) (Z = Cl)", "ωB97M-V": 297.1, "PBE0-D3(BJ)": 274.5, "r²SCAN-D4": 267.8, "ωB97M(2)": 286.3, "CCSD(T)": 300.5}, {"member": "Mg(NEt2)2 (Z = NEt2, diethylamido)", "ωB97M-V": 306.2, "PBE0-D3(BJ)": 280.4, "r²SCAN-D4": 271.3, "ωB97M(2)": 293.8, "CCSD(T)": 306.4}], "agreement": {"margin": 4.0, "all methods": {"on_each_member's_sign": {"agree": 3, "disagree": 0}, "on_each_pair's_order": {"agree": 0, "disagree": 0, "too_close_to_tell": 3}}, "PBE0-D3(BJ) against ωB97M-V": {"on_each_member's_sign": {"agree": 3, "disagree": 0}, "on_each_pair's_order": {"agree": 2, "disagree": 0, "too_close_to_tell": 1}, "mean_difference": -24.7, "mean_absolute_difference_as_percent_of_the_mean_size": 8.2, "mean_absolute_difference_in_changes_between_members_as_percent_of_their_mean_size": 35.2}, "r²SCAN-D4 against ωB97M-V": {"on_each_member's_sign": {"agree": 3, "disagree": 0}, "on_each_pair's_order": {"agree": 0, "disagree": 0, "too_close_to_tell": 3}, "mean_difference": -32.3, "mean_absolute_difference_as_percent_of_the_mean_size": 10.7, "mean_absolute_difference_in_changes_between_members_as_percent_of_their_mean_size": 61.5}, "ωB97M(2) against ωB97M-V": {"on_each_member's_sign": {"agree": 3, "disagree": 0}, "on_each_pair's_order": {"agree": 2, "disagree": 0, "too_close_to_tell": 1}, "mean_difference": -12.3, "mean_absolute_difference_as_percent_of_the_mean_size": 4.1, "mean_absolute_difference_in_changes_between_members_as_percent_of_their_mean_size": 33.0}, "CCSD(T) against ωB97M-V": {"on_each_member's_sign": {"agree": 3, "disagree": 0}, "on_each_pair's_order": {"agree": 2, "disagree": 0, "too_close_to_tell": 1}, "mean_difference": 0.733, "mean_absolute_difference_as_percent_of_the_mean_size": 0.6, "mean_absolute_difference_in_changes_between_members_as_percent_of_their_mean_size": 52.7}}}, {"quantity": "the length of the bond that breaks, in Å", "methods_and_checks": ["Relaxed in PBE0-D3(BJ), in the DFT code. On 33 measured gas-phase bond lengths, PBE0-D3(BJ) is off by a mean of 0.009 Å (0.5%), and passes the marks that were set beforehand."], "members": [{"member": "MgCp(NEt2) (Z = Cp)", "PBE0-D3(BJ)": 1.91}, {"member": "MgCl(NEt2) (Z = Cl)", "PBE0-D3(BJ)": 1.894}, {"member": "Mg(NEt2)2 (Z = NEt2, diethylamido)", "PBE0-D3(BJ)": 1.909}]}]}